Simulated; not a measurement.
{"formula": "TiTaVRh", "space_group": "P4mm", "property": "orbital make-up of the electronic states", "method": {"name": "r²SCAN, with Löwdin's projections of the states", "program": "our DFT code", "known_error": "In our tests on 61 crystals, our DFT code and VASP agreed within 0.05 eV on a centre and 1 point on a share nine times in ten, but another choice of orbitals often changes a share by 10 to 60% of itself, and typically moves a centre by 0.1 eV, or by 0.3 for an early metal's d and 0.7 for a metal's p."}, "notes": ["Our DFT code projects the states on free atoms' orbitals, made orthogonal by Löwdin's method, and our own script averages over energy, so counts and shares are approximate.", "The values leave out spin–orbit coupling."], "caution": "The crystal's structure or ground state is in some doubt; see the notes after the results.", "structure": {"cell": {"a": 3.107, "c": 6.335}, "sites": [["Ti", "1a", 0, 0, 0], ["Ta", "1a", 0, 0, 0.4918], ["V", "1b", 0.5, 0.5, 0.2434], ["Rh", "1b", 0.5, 0.5, 0.7491]], "relaxed_in": "r²SCAN", "starting_structure": "a calculated one from the Alexandria database"}, "values": {"filled_shells": null, "shares_at_the_fermi_level_percent": null}, "ground_state": {"method": "r²SCAN", "program": "our DFT code", "energy_above_hull_meV_per_atom": 51, "magnetic_order": "antiferromagnetic", "kind_of_order_is_decided_in_this_method": false}, "notes_on_the_results": {"notes": ["A run for this analysis departs from the ground state's: a moment differs by 0.94 μB. So one of the two isn't converged, or they are in different states. For that reason its figures, which follow, don't count as the crystal's values. Filled states per atom, of the shells that this analysis covers, with their centre, and in brackets their mean energies around the 10% and the 90% mark: Ti 3d, 2.8 electrons at −1.67 eV (−4.01 to −0.40); Ta 5d, 4.0 electrons at −2.55 eV (−4.74 to −0.67); V 3d, 4.0 electrons at −1.27 eV (−3.07 to −0.31); Rh 4d, 8.3 electrons at −3.52 eV (−4.88 to −1.67). Energies are from the Fermi level, and states are counted down to −12 eV, or −17 for Ti 3d, Ta 5d and V 3d. A shell may have gaps between its marks, and a little weight in a distant band can pull either one far out.", "A run for this analysis departs from the ground state's: a moment differs by 0.94 μB. So one of the two isn't converged, or they are in different states. For that reason its figures, which follow, don't count as the crystal's values. States at the Fermi level, per eV and per atom of each element: Ti 3d 0.391, Ta 5d 0.334, V 3d 0.874 and Rh 4d 0.291. So the states there are 19% Ti 3d, 16% Ta 5d, 41% V 3d, 14% Rh 4d and 10% in other orbitals. All the states, of both spins, per eV and atom: 0.527 at the Fermi level. Below it they average 0.738 over 0.3 eV and 1.094 over 1.5 eV, and above it 0.619 and 0.929. Within 1.5 eV of the Fermi level, and averaged over about 0.1 eV, that density is highest (1.65) at −0.75 eV, and stays above half of that from −1.83 to −0.23 eV, which reaches beyond those 1.5 eV. It is lowest (0.53) at the Fermi level.", "The remaining notes are on the crystal's structure and ground state.", "The magnetic order is undecided, since the lowest states are too close to rank with confidence. Only some starts reach its moments, and DFT often gives such a metal moments that the real one lacks, so this one's may not be real."]}, "run_times": {"this_property": ["Our DFT code, r²SCAN single point with density of states, 4 runs (8 atoms, 2,646-point k-mesh for the density of states, spin-polarised): from 41 s (363 k-points) to 89 s (1,445 k-points) on 16 vCPUs (AMD EPYC), summing to 4.5 min."]}}